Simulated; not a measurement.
{"series": "Fe adatoms at steps of Os", "what_changes": "the step", "about": "These values are gathered from the members' own records, and the series may have further members that aren't given here. A pair of members is compared in the methods that have both. The methods disagree on it if two put it in opposite orders, each by more than any stated margin, and it's otherwise too close to tell if one is within that margin. Signs are counted likewise. A percentage is null where the mean size is within the margin. Agreement between methods doesn't show that they're right.", "quantities": [{"quantity": "barrier for hopping along the step's foot, in eV", "methods_and_checks": ["Plane-wave PAW in the DFT code. Sites and paths were searched on a learned potential that was corrected to each member's first method, and were converged in every semilocal one, while any hybrid's values are single points. The steps lie only four to six rows apart, and wider terraces weren't tried. That, the slab's thinness and its k-mesh can each move a small value by a large part of itself. A barrier for hopping is the highest saddle on the lowest route that was found from the adatom's lowest site to a copy of it, less that site's energy. Against 5 measured barriers along steps, r²SCAN+rVV10's median error is 35% (0.27 eV), and against 10 measured Ehrlich–Schwoebel barriers it is 0.15 eV (120% of their mean size), with 0.68 eV the worst. PBEsol's are 39% and 136%, and RPBE's 30% and 98%. Always guessing the median measured value would err by 18% and 0.05 eV (44%), so both miss our marks. It was noticed afterwards that one measured descent probably counts from a trap at the step's brink. Counted so, r²SCAN+rVV10's median error falls to 0.10 eV (85%), which still misses. Real steps have kinks, at which descent can be easier."], "members": [{"member": "a B step (with a triangular microfacet) of Os(0001)", "note": "Its own record lists a doubt.", "r²SCAN+rVV10": 0.659, "PBEsol": 0.594, "RPBE": 0.559}, {"member": "an A step (with a square microfacet) of Os(0001)", "r²SCAN+rVV10": 0.828, "PBEsol": 1.008, "RPBE": 0.836}], "agreement": {"margin": 0.02, "all methods": {"on_each_member's_sign": {"agree": 2, "disagree": 0}, "on_each_pair's_order": {"agree": 1, "disagree": 0}}, "PBEsol against r²SCAN+rVV10": {"on_each_member's_sign": {"agree": 2, "disagree": 0}, "on_each_pair's_order": {"agree": 1, "disagree": 0}, "mean_difference": 0.0575, "mean_absolute_difference_as_percent_of_the_mean_size": 16.5, "mean_absolute_difference_in_changes_between_members_as_percent_of_their_mean_size": 145.0}, "RPBE against r²SCAN+rVV10": {"on_each_member's_sign": {"agree": 2, "disagree": 0}, "on_each_pair's_order": {"agree": 1, "disagree": 0}, "mean_difference": -0.046, "mean_absolute_difference_as_percent_of_the_mean_size": 7.3, "mean_absolute_difference_in_changes_between_members_as_percent_of_their_mean_size": 63.9}}}, {"quantity": "Ehrlich–Schwoebel barrier, by a hop, in eV", "methods_and_checks": ["Plane-wave PAW in the DFT code. Sites and paths were searched on a learned potential that was corrected to each member's first method, and were converged in every semilocal one, while any hybrid's values are single points. The steps lie only four to six rows apart, and wider terraces weren't tried. That, the slab's thinness and its k-mesh can each move a small value by a large part of itself. An Ehrlich–Schwoebel barrier is the descent's saddle less that of the terrace's hop. Against 5 measured barriers along steps, r²SCAN+rVV10's median error is 35% (0.27 eV), and against 10 measured Ehrlich–Schwoebel barriers it is 0.15 eV (120% of their mean size), with 0.68 eV the worst. PBEsol's are 39% and 136%, and RPBE's 30% and 98%. Always guessing the median measured value would err by 18% and 0.05 eV (44%), so both miss our marks. It was noticed afterwards that one measured descent probably counts from a trap at the step's brink. Counted so, r²SCAN+rVV10's median error falls to 0.10 eV (85%), which still misses. Real steps have kinks, at which descent can be easier."], "members": [{"member": "a B step (with a triangular microfacet) of Os(0001)", "note": "Its own record lists a doubt."}, {"member": "an A step (with a square microfacet) of Os(0001)"}]}, {"quantity": "energy at the step's foot, from the terrace, in eV", "methods_and_checks": ["Plane-wave PAW in the DFT code. Sites and paths were searched on a learned potential that was corrected to each member's first method, and were converged in every semilocal one, while any hybrid's values are single points. The steps lie only four to six rows apart, and wider terraces weren't tried. That, the slab's thinness and its k-mesh can each move a small value by a large part of itself. It is negative where the step's foot binds the adatom more strongly than the terrace does. It wasn't checked against measurements."], "members": [{"member": "a B step (with a triangular microfacet) of Os(0001)", "note": "Its own record lists a doubt.", "r²SCAN+rVV10": -0.621}, {"member": "an A step (with a square microfacet) of Os(0001)"}]}, {"quantity": "adsorption energy at the step's foot, in eV", "methods_and_checks": ["Plane-wave PAW in the DFT code. Sites and paths were searched on a learned potential that was corrected to each member's first method, and were converged in every semilocal one, while any hybrid's values are single points. The steps lie only four to six rows apart, and wider terraces weren't tried. That, the slab's thinness and its k-mesh can each move a small value by a large part of itself. An adsorption energy is from the clean slab and the free atom, and is negative where the atom binds. Against 26 measured adsorption energies of metal atoms, nearly all on metals, r²SCAN+rVV10's median error is 26% (0.53 eV; always guessing the measured median gives 15%), and it binds too strongly in 21. That misses our mark of 10%."], "members": [{"member": "a B step (with a triangular microfacet) of Os(0001)", "note": "Its own record lists a doubt.", "r²SCAN+rVV10": -5.153, "PBEsol": -5.615, "RPBE": -4.375}, {"member": "an A step (with a square microfacet) of Os(0001)", "r²SCAN+rVV10": -5.618, "PBEsol": -6.144, "RPBE": -4.842}], "agreement": {"margin": 0.02, "all methods": {"on_each_member's_sign": {"agree": 2, "disagree": 0}, "on_each_pair's_order": {"agree": 1, "disagree": 0}}, "PBEsol against r²SCAN+rVV10": {"on_each_member's_sign": {"agree": 2, "disagree": 0}, "on_each_pair's_order": {"agree": 1, "disagree": 0}, "mean_difference": -0.494, "mean_absolute_difference_as_percent_of_the_mean_size": 9.2, "mean_absolute_difference_in_changes_between_members_as_percent_of_their_mean_size": 13.8}, "RPBE against r²SCAN+rVV10": {"on_each_member's_sign": {"agree": 2, "disagree": 0}, "on_each_pair's_order": {"agree": 1, "disagree": 0}, "mean_difference": 0.777, "mean_absolute_difference_as_percent_of_the_mean_size": 14.4, "mean_absolute_difference_in_changes_between_members_as_percent_of_their_mean_size": 0.4}}}]}